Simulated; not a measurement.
{"formula": "CuPdF4", "space_group": "P2_1/c", "property": "relaxed structure and formation energy", "method": {"name": "r²SCAN+U (U = 3 eV on Cu)", "program": "dft", "known_error": "On oxides, oxysalts and halides of mono- and divalent Cu in our tests, each left out of the fit of its elements' energies, it missed measured formation enthalpies by 0.02 eV per atom on average. Its competing phases and elements may have used one too. Put on one zero, their energies agreed within 0.13 meV per atom in nine of ten, but about one magnetic run in fifty ended in another state."}, "notes": ["A learned potential took the relaxation's first steps, and DFT finished it. No distortion of lower symmetry was looked for, except any that an order of spins or orbitals brings, so the crystal may be unstable against one.", "The hull is built from a list of measured and predicted phases of these elements, in the same method. Most of those were relaxed by a learned potential and then loosely by DFT, which in a few left the potential's cell as it was.", "The energies of the metals with a U, and of O₂, F₂ and Cl₂, each have a shift that is fitted to measured formation enthalpies.", "A label such as F1 counts that element's sites, in the structure's order.", "Our list of phases has no other structure of this formula, so none was compared.", "In our tests on five chlorides and bromides, the gap in r²SCAN with a U was up to 1.5 eV too narrow. We have tested no fluoride, whose gap may be several eV too narrow.", "r²SCAN+U can choose the wrong magnetic order, or give one to a crystal that really has none.", "Where Cu is beyond divalent, the gap and the moments can be false: r²SCAN with a U gave both to LaCuO₃, whose films are paramagnetic metals (Wang et al., arXiv:2504.07369, 2025)."], "caution": "Some of these results are doubtful; see the notes after them.", "values": {"formation_energy_eV_per_atom": -1.585, "energy_above_hull_meV_per_atom": 67, "band_gap_eV": 0.81, "gap_is_direct": false, "least_direct_gap_eV": 0.89, "density_g_per_cm3": 5.24, "volume_Å3_per_atom": 13.0, "magnetic_order": "ferromagnetic", "kind_of_order_is_decided_in_this_method": false, "net_moment_μB_per_formula_unit": 1.0, "dimensions_of_bonding": 2, "is_polar": false, "nearest_neighbours_Å": {"Cu–F": 1.88, "Pd–F": 1.97}, "neighbours": {"Cu": "6 F (2 at 1.88, 2 at 1.93 and 2 at 2.61 Å) [CuF₄ square]", "Pd": "6 F (2 at 1.97, 2 at 2.01 and 2 at 2.72 Å) [PdF₄ square; 2 more F at 3.18 Å]", "F1": "2 Cu at 1.93 and 2.61 Å and 1 Pd at 2.01 Å", "F2": "1 Cu at 1.88 Å and 2 Pd at 1.97 and 2.72 Å"}, "shortest_distances_of_other_pairs_Å": {"Cu–Pd": 3.45}, "lowest_mixture_of_other_formulas": [{"formula": "CuF2", "space_group": "P2_1/c", "share_of_atoms": 0.5, "formation_energy_eV_per_atom": -1.878, "structure_is_from": "the Materials Project"}, {"formula": "PdF2", "space_group": "Pa-3", "share_of_atoms": 0.5, "formation_energy_eV_per_atom": -1.426, "structure_is_from": "the Materials Project"}], "energy_above_that_mixture_meV_per_atom": 67}, "structure": {"cell": {"a": 5.32, "b": 4.408, "c": 6.897, "beta": 105.41}, "sites": [["Cu", "2a", 0, 0, 0], ["Pd", "2d", 0.5, 0, 0.5], ["F", "4e", 0.1465, 0.1791, 0.3741], ["F", "4e", 0.3356, 0.6604, 0.606]], "relaxed_in": "r²SCAN+U (U = 3 eV on Cu)", "before_relaxation": {"source": "a calculated one from the Open Quantum Materials Database", "space_group": "P2_1/c", "cell": {"a": 5.403, "b": 4.411, "c": 6.432, "beta": 107.4}, "sites": [["Cu", "2a", 0, 0, 0], ["Pd", "2d", 0.5, 0, 0.5], ["F", "4e", 0.1466, 0.1846, 0.3606], ["F", "4e", 0.3408, 0.6701, 0.6271]]}}, "notes_on_the_results": {"notes": ["The strongest bonds, judged by their lengths, form layers, and the shortest contact between those is Cu–F at 2.61 Å. The longer bonds between the layers would make it count as three-dimensional if all were about 0.1 Å shorter, so calling it layered says little about how firmly the layers hold.", "The formation energy is relative to Cu's fitted energy, fcc Pd (ferromagnetic in r²SCAN, unlike the real metal; the moments lower it by about 10 meV per atom) and F₂'s fitted energy.", "The PdF₂ in the mixture lies 2 meV per atom below its usual form, which is in space group P4_2/mnm (COD 2310524).", "The magnetic order is undecided, since the lowest states are too close to rank with confidence.", "The gap depends on the order: in r²SCAN+U and on the same k-points, another state, with opposed spins and no net moment, has a gap that is 0.22 eV wider.", "Occupations of the d shells' natural orbitals, out of 1 for each spin, with U = 3 eV on Cu: Cu, majority 1.00 × 2, 0.99 × 2, 0.98 and minority 1.00, 0.99 × 2, 0.98, 0.26.", "The electrons with a U may settle in several states, and this is the lowest that a search found in this cell.", "The band gap runs from the top of the valence bands at Γ in the majority spin to the bottom of the conduction bands at a point near k = (0.14, 0, −0.53) in the other. The least direct gap within one spin lies at a point near k = (0.15, 0, −0.45). Here k is in the reciprocal axes of the conventional cell."]}, "run_times": {"relaxation_and_ground_state": ["The learned potential PET-MAD, first guess at the structure, which DFT may not use (12 atoms): 12 s on 4 vCPUs (AMD EPYC).", "r²SCAN+U single point, 10 runs (12 atoms): from 9 s (36 k-points, spin-polarised, light settings) to 23 s (150 k-points, spin-polarised, light settings) on 4 vCPUs (AMD EPYC), summing to 2.8 min.", "r²SCAN+U single point, 16 runs (spin-polarised): from 12 s (12 atoms, 120 k-points, light settings) to 28 s (24 atoms, 105 k-points, light settings) on 16 vCPUs (AMD EPYC), summing to 5.5 min.", "r²SCAN+U search for the lowest filling of the orbitals, 2 runs (12 atoms, 18 k-points, spin-polarised, light settings): 11 to 81 s each on 4 vCPUs (AMD EPYC).", "r²SCAN+U relaxation, 5 runs (spin-polarised): from 17 s (12 atoms, 240 k-points, 2 steps) to 46 s (24 atoms, 144 k-points, 3 steps) on 16 vCPUs (AMD EPYC), summing to 2.7 min.", "r²SCAN+U single point with band energies, 3 runs (12 atoms, 288 k-points, spin-polarised): from 20 s (bands at 25 k-points) to 27 s (bands at 229 k-points) on 16 vCPUs (AMD EPYC), summing to 71 s.", "Together these used 2.8 vCPU-hours."]}}